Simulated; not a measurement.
{"formula": "Li3CeBi2", "space_group": "P-3m1", "property": "band gap and magnetic moments under pressure", "method": {"name": "r²SCAN, from cells of slightly less and more volume with the shape and atoms relaxed, at 0 K", "program": "dft", "known_error": "In our tests of r²SCAN on nine mostly stiff crystals without moments, the gap's dE/d ln V was on average 1.0 eV from the measured one and its dE/dP 7 meV per GPa, though a soft crystal's error per GPa can be many times that, and those tests say nothing of a magnet's slopes."}, "notes": ["The remaining notes are on the crystal's structure and ground state.", "r²SCAN leaves the 4f electron of trivalent Ce at the Fermi level, which can make an insulator a metal. A partly filled 4f shell has several states in r²SCAN, and a calculation can end in one that is up to 0.1 eV per atom above the lowest.", "The ground state's two gaps alone don't show whether spin–orbit coupling has inverted the bands.", "In our tests on intermetallic compounds and pnictides of trivalent Ce, HSE06 narrowed the gap in over a third, and widened it in most others. So the gap in r²SCAN can be too wide as well as too narrow.", "With spin–orbit coupling a gap in r²SCAN is usually too narrow, unless the bands are inverted, so it needn't be nearer the real one than the gap without.", "r²SCAN can choose the wrong magnetic order, or give one to a crystal that really has none."], "caution": "Some of these results are doubtful; see the notes after them.", "values": {"gap_slope_with_pressure_meV_per_GPa": -46.3, "gap_slope_with_log_volume_eV": 1.8, "least_direct_gap_slope_with_log_volume_eV": 3.35, "log_moment_slope_with_log_volume": 0.19, "hydrostatic_bulk_modulus_GPa": 38.9}, "structure": {"cell": {"a": 4.716, "c": 7.541}, "sites": [["Li", "1a", 0, 0, 0], ["Li", "2d", "1/3", "2/3", 0.1429], ["Ce", "1b", 0, 0, 0.5], ["Bi", "2d", "1/3", "2/3", 0.754]], "relaxed_in": "r²SCAN", "starting_structure": "a measured one from the Crystallography Open Database"}, "ground_state": {"method": "r²SCAN", "program": "dft", "energy_above_hull_meV_per_atom": 0, "band_gap_eV": 0.62, "band_gap_with_spin_orbit_eV": 0.29, "magnetic_order": "antiferromagnetic"}, "notes_on_the_results": {"notes": ["With 2% less and more volume (steps of 0.02 in ln V), and the shape and atoms relaxed, in the same magnetic order, the pressure changes by +0.81 and −0.75 GPa, which is a bulk modulus of 38.9 GPa. Each 1% of volume changes a by 0.33% and c by 0.34%.", "The r²SCAN gap changes by −36 meV when squeezed and by +36 meV when stretched, so dE/d ln V is 1.80 eV and dE/dP is −46.3 meV per GPa.", "The least direct gap changes by −68 meV when squeezed and by +66 meV when stretched, so its dE/d ln V is 3.35 eV and its dE/dP is −86.1 meV per GPa.", "The integral of the spin density's size, which is 0.20 μB per atom, changes by −0.38% when squeezed and by +0.39% when stretched, so d ln m/d ln V is 0.19.", "Spin–orbit coupling more than halves the gap in r²SCAN, so these values, which leave it out, may be far off."]}, "run_times": {"this_property": ["r²SCAN relaxation in a fixed cell, 7 runs (12 atoms, 144 k-points, spin-polarised): from 36 s (1 step) to 79 s (3 steps) on 16 vCPUs (AMD EPYC), summing to 7.2 min.", "r²SCAN single point with band energies, 3 runs (12 atoms, 144 k-points, spin-polarised): from 30 s (bands at 52 k-points) to 38 s (bands at 46 k-points) on 16 vCPUs (AMD EPYC), summing to 1.7 min.", "Together these used 2.4 vCPU-hours."]}}